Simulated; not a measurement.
{"formula": "Nb2Mn3Ni", "space_group": "P6_3/mmc", "property": "plasma frequency and Fermi velocity", "method": {"name": "r²SCAN", "program": "The DFT code and BoltzTraP2 26.3.1", "known_error": "In our tests on 28 metals, its plasma frequencies missed the measured ones by 13% in the median and were mostly too high, most of all in the magnets Fe and FeSn, at 1.7 and 2.6 times the measured."}, "notes": ["BoltzTraP2 interpolated the bands from 4884 irreducible k-points. The sums over the Fermi surface are at 300 K, without spin–orbit coupling, averaged over magnetic domains. The plasma frequency is Drude's, unscreened. All electrons are taken to have one mean free path λ, which isn't calculated. Correlations that make electrons heavier are left out.", "These are the figures of the magnetic order that is given, and can change much with that order.", "The remaining notes are on the crystal's structure and ground state.", "r²SCAN can give a metal moments that are too large, or that the real one lacks, and can choose the wrong order."], "caution": "The crystal's structure or ground state is in some doubt; see the notes after the results.", "structure": {"cell": {"a": 4.987, "c": 7.927}, "sites": [["Nb", "4f", "1/3", "2/3", 0.0658], ["Mn", "6h", 0.8293, 0.6586, 0.25], ["Ni", "2a", 0, 0, 0]], "relaxed_in": "r²SCAN", "starting_structure": "a calculated one from the Alexandria database"}, "values": {"plasma_frequency_eV": 1.92, "rms_fermi_velocity_1e5_m_per_s": 1.47, "resistivity_times_mean_free_path_1e-16_ohm_m2": 21.7, "lowest_plasma_frequency_eV": 1.78, "highest_plasma_frequency_eV": 2.16, "resistivity_times_mean_free_path_along_best_axis_1e-16_ohm_m2": 17.2, "resistivity_times_mean_free_path_along_worst_axis_1e-16_ohm_m2": 24.9}, "ground_state": {"method": "r²SCAN", "program": "dft", "energy_above_hull_meV_per_atom": 31, "magnetic_order": "antiferromagnetic"}, "notes_on_the_results": {"notes": ["The plasma frequency is 1.78 eV in the ab plane and 2.16 along c, with a root mean square of 1.92. On their own k-mesh, these sums have 0.93 states per eV and atom at the Fermi level.", "The resistivity times λ is 24.9 × 10⁻¹⁶ Ω m² in the ab plane and 17.2 along c, with a harmonic mean of 21.7.", "The remaining notes are on the crystal's structure and ground state.", "In its magnetic order, a distortion strains the crystal by up to 1.3% and shifts atoms by up to 0.08 Å, which is averaged out in the structure that is given."]}, "run_times": {"this_property": ["r²SCAN single point with band energies, 44 runs (24 atoms, 350 k-points, spin-polarised): from 69 s (bands at 52 k-points) to 2.9 min (bands at 257 k-points) on 16 vCPUs (AMD EPYC), summing to 95 min.", "BoltzTraP2, band interpolation and Boltzmann transport, 5 runs (24 atoms): from 4 s (28 bands, 52 irreducible k-points) to 28 s (30 bands, 1,840 irreducible k-points) on 4 vCPUs (AMD EPYC), summing to 53 s.", "BoltzTraP2, band interpolation and Boltzmann transport (24 atoms, 30 bands, 4,884 irreducible k-points): 98 s on 32 vCPUs (AMD EPYC).", "Together these used 26 vCPU-hours."]}}